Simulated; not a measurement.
{"material": "amorphous Al₀.₈Sc₀.₂O₁.₅ on GaN", "family": "amorphous insulators on GaN and silicon carbide", "design": {"channel": "GaN", "host": "Al", "guest": "Sc", "share": 0.2, "nitrogen": 0}, "what": "one periodic stack of amorphous Al₀.₈Sc₀.₂O₁.₅ and GaN(0001), with two interfaces", "formula": "Al40Ga120Sc10H18N120O84", "method": "Quenched from the melt with the learned potential PET-MAD, and partly relaxed in r²SCAN with the channel's inner planes held. The barriers use this stack's line-up, HSE06 edges for the channel, and dielectric-dependent PBE0 edges for the vibrating glass. The channel is two mirrored halves, whose backs are capped with hydrogen and face each other across a gap.", "check_against_measurements": {"summary": "Barriers for holes were compared with 18 photoemission values from three groups, mostly of simple oxides on GaN. A change of insulator within one group's values was 0.63 eV off, against 1.03 eV for predicting no change, but among the metal oxides alone it was hardly better than predicting no change. Barriers for electrons failed the same check (1.6 eV off, no better than no change), and oxynitrides, the interface's own dipole and the other properties are unchecked.", "properties": {"barrier for holes": {"bar": "missed, with an error in a change of 0.63 eV, where 0.5 was allowed and predicting no change gives 1.03", "least_change_taken_as_resolved": "0.65 eV"}}, "failed": {"barrier for electrons": "an error in a change of 1.63 eV, against a bar of 0.50 and 1.60 for predicting no change"}}, "known_limit": "Against 12 measured cases on GaN and SiC, ten of this method's conduction edges were within about 0.8 eV, as often high as low. MgO's was about 3 eV too low, and that of an oxide of Al and Ti 1.5 eV too high. So a change in the barrier for electrons between insulators was no better than predicting none.", "caveats": ["By our own rule, a cell is partly crystallised if its cations' strongest Bragg peak is over half a perfect crystal's. Glassy ones have 0.15 to 0.4 of it, and some lie between.", "The hybrid's gaps of these glasses can miss those of real films by about 2 eV either way. Silica's is 9.9 eV against a measured 8.9 (Afanas'ev and Stesmans, 2000), and MgO's barriers on GaN are 2.3 eV for holes and 0.1 for electrons, against a measured 1.2 and 2.8 (Supardan and colleagues, 2019)."], "against_photoemission": "This very pair wasn't compared. In the check's Al₂O₃ on GaN, the insulator's conduction edge over the channel's valence edge is 0.13 eV above the median of 3 series of measurements (whose values span 0.8 eV), and the barrier for holes is within 0.1 eV of the median of 2 series of measurements (whose values span 0.8 eV). This design may miss by another amount.", "quench_ps": 13.8, "partly_crystallised": false, "strongest_bragg_peak_of_the_cations": 0.172, "barriers_ev": {"electrons": 2.79, "holes": 1.037}, "r2scan_gap_at_one_k_point_ev": 1.964, "largest_force_left_ev_angstrom": 0.123, "structure_from_learned_potential": {"lattice_angstrom": [[9.567, 5.524, 0.0], [-9.567, 5.524, 0.0], [0.0, 0.0, 46.237]], "sites_fractional": [["Ga", 0.0014, 0.503, 0.6041], ["Ga", 0.1674, 0.8405, 0.6064], ["Ga", 0.9993, 0.0062, 0.6076], ["Ga", 0.1764, 0.3442, 0.6074], ["Ga", 0.3302, 0.677, 0.6082], ["Ga", 0.3347, 0.1676, 0.608], ["Ga", 0.5049, 0.5115, 0.6038], ["Ga", 0.6714, 0.8403, 0.6074], ["Ga", 0.5034, 0.0032, 0.6066], ["Ga", 0.662, 0.334, 0.6069], ["Ga", 0.8377, 0.6684, 0.6048], ["Ga", 0.8385, 0.173, 0.6069], ["N", 0.1648, 0.6733, 0.5923], ["N", 0.336, 0.004, 0.5929], ["N", 0.1704, 0.1728, 0.5943], ["N", 0.3362, 0.5119, 0.5928], ["N", 0.5029, 0.8346, 0.5933], ["N", 0.4973, 0.3366, 0.5936], ["N", 0.6747, 0.6762, 0.592], ["N", 0.8347, 0.0047, 0.5929], ["N", 0.6709, 0.173, 0.5933], ["N", 0.8302, 0.4982, 0.5921], ["N", 0.001, 0.8394, 0.593], ["N", 0.0069, 0.3378, 0.5926], ["Ga", 0.1671, 0.6679, 0.5503], ["Ga", 0.3338, 0.0005, 0.5507], ["Ga", 0.1673, 0.1676, 0.5513], ["Ga", 0.3328, 0.5017, 0.5506], ["Ga", 0.5004, 0.8328, 0.5511], ["Ga", 0.4994, 0.3329, 0.5507], ["Ga", 0.6682, 0.6689, 0.5501], ["Ga", 0.8334, 0.0002, 0.5508], ["Ga", 0.6676, 0.1675, 0.5509], ["Ga", 0.8325, 0.4993, 0.5501], ["Ga", 0.0004, 0.8344, 0.5506], ["Ga", 0.001, 0.3333, 0.5505], ["N", 0.0, 0.5, 0.5368], ["N", 0.1667, 0.8333, 0.5368], ["N", 0.0, 0.0, 0.5368], ["N", 0.1667, 0.3333, 0.5368], ["N", 0.3333, 0.6667, 0.5368], ["N", 0.3333, 0.1667, 0.5368], ["N", 0.5, 0.5, 0.5368], ["N", 0.6667, 0.8333, 0.5368], ["N", 0.5, 0.0, 0.5368], ["N", 0.6667, 0.3333, 0.5368], ["N", 0.8333, 0.6667, 0.5368], ["N", 0.8333, 0.1667, 0.5368], ["Ga", 0.0, 0.5, 0.4945], ["Ga", 0.1667, 0.8333, 0.4945], ["Ga", 0.0, 0.0, 0.4945], ["Ga", 0.1667, 0.3333, 0.4945], ["Ga", 0.3333, 0.6667, 0.4945], ["Ga", 0.3333, 0.1667, 0.4945], ["Ga", 0.5, 0.5, 0.4945], ["Ga", 0.6667, 0.8333, 0.4945], ["Ga", 0.5, 0.0, 0.4945], ["Ga", 0.6667, 0.3333, 0.4945], ["Ga", 0.8333, 0.6667, 0.4945], ["Ga", 0.8333, 0.1667, 0.4945], ["N", 0.1667, 0.6667, 0.4806], ["N", 0.3333, 1.0, 0.4806], ["N", 0.1667, 0.1667, 0.4806], ["N", 0.3333, 0.5, 0.4806], ["N", 0.5, 0.8333, 0.4806], ["N", 0.5, 0.3333, 0.4806], ["N", 0.6667, 0.6667, 0.4806], ["N", 0.8333, 1.0, 0.4806], ["N", 0.6667, 0.1667, 0.4806], ["N", 0.8333, 0.5, 0.4806], ["N", 0.0, 0.8333, 0.4806], ["N", 1.0, 0.3333, 0.4806], ["Ga", 0.1667, 0.6667, 0.4383], ["Ga", 0.3333, 1.0, 0.4383], ["Ga", 0.1667, 0.1667, 0.4383], ["Ga", 0.3333, 0.5, 0.4383], ["Ga", 0.5, 0.8333, 0.4383], ["Ga", 0.5, 0.3333, 0.4383], ["Ga", 0.6667, 0.6667, 0.4383], ["Ga", 0.8333, 1.0, 0.4383], ["Ga", 0.6667, 0.1667, 0.4383], ["Ga", 0.8333, 0.5, 0.4383], ["Ga", 0.0, 0.8333, 0.4383], ["Ga", 1.0, 0.3333, 0.4383], ["N", 0.0, 0.5, 0.4245], ["N", 0.1667, 0.8333, 0.4245], ["N", 0.0, 0.0, 0.4245], ["N", 0.1667, 0.3333, 0.4245], ["N", 0.3333, 0.6667, 0.4245], ["N", 0.3333, 0.1667, 0.4245], ["N", 0.5, 0.5, 0.4245], ["N", 0.6667, 0.8333, 0.4245], ["N", 0.5, 0.0, 0.4245], ["N", 0.6667, 0.3333, 0.4245], ["N", 0.8333, 0.6667, 0.4245], ["N", 0.8333, 0.1667, 0.4245], ["Ga", 0.0, 0.5, 0.3821], ["Ga", 0.1667, 0.8333, 0.3821], ["Ga", 0.0, 0.0, 0.3821], ["Ga", 0.1667, 0.3333, 0.3821], ["Ga", 0.3333, 0.6667, 0.3821], ["Ga", 0.3333, 0.1667, 0.3821], ["Ga", 0.5, 0.5, 0.3821], ["Ga", 0.6667, 0.8333, 0.3821], ["Ga", 0.5, 0.0, 0.3821], ["Ga", 0.6667, 0.3333, 0.3821], ["Ga", 0.8333, 0.6667, 0.3821], ["Ga", 0.8333, 0.1667, 0.3821], ["N", 0.1667, 0.6667, 0.3683], ["N", 0.3333, 1.0, 0.3683], ["N", 0.1667, 0.1667, 0.3683], ["N", 0.3333, 0.5, 0.3683], ["N", 0.5, 0.8333, 0.3683], ["N", 0.5, 0.3333, 0.3683], ["N", 0.6667, 0.6667, 0.3683], ["N", 0.8333, 1.0, 0.3683], ["N", 0.6667, 0.1667, 0.3683], ["N", 0.8333, 0.5, 0.3683], ["N", 0.0, 0.8333, 0.3683], ["N", 1.0, 0.3333, 0.3683], ["H", 0.3333, 1.0, 0.3462], ["H", 0.1667, 0.1667, 0.3462], ["H", 0.3333, 0.5, 0.3462], ["H", 0.5, 0.8333, 0.3462], ["H", 0.6667, 0.6667, 0.3462], ["H", 0.6667, 0.1667, 0.3462], ["H", 0.8333, 0.5, 0.3462], ["H", 0.0, 0.8333, 0.3462], ["H", 1.0, 0.3333, 0.3462], ["Ga", 0.0001, 0.5014, 0.9997], ["Ga", 0.1644, 0.8307, 0.0029], ["Ga", 0.0019, 0.9992, 0.003], ["Ga", 0.1706, 0.3292, 0.9993], ["Ga", 0.3319, 0.6607, 0.9981], ["Ga", 0.3315, 0.1613, 0.002], ["Ga", 0.5006, 0.4901, 0.9965], ["Ga", 0.6678, 0.834, 0.9999], ["Ga", 0.4988, 0.9973, 0.0012], ["Ga", 0.6701, 0.3299, 0.9994], ["Ga", 0.838, 0.669, 0.9991], ["Ga", 0.8407, 0.1686, 0.9995], ["N", 0.1684, 0.6634, 0.0136], ["N", 0.3338, 0.9968, 0.0152], ["N", 0.1689, 0.1659, 0.0155], ["N", 0.3377, 0.4968, 0.0119], ["N", 0.4982, 0.829, 0.0133], ["N", 0.5027, 0.3283, 0.0135], ["N", 0.6648, 0.6621, 0.0113], ["N", 0.8319, 0.9998, 0.0146], ["N", 0.6697, 0.1634, 0.0129], ["N", 0.8326, 0.4995, 0.0137], ["N", 0.9997, 0.8323, 0.0158], ["N", 0.0066, 0.3371, 0.0134], ["Ga", 0.1672, 0.6655, 0.0561], ["Ga", 0.3336, 0.9999, 0.057], ["Ga", 0.1671, 0.1671, 0.057], ["Ga", 0.3344, 0.4996, 0.0551], ["Ga", 0.4996, 0.8322, 0.0558], ["Ga", 0.501, 0.3335, 0.0559], ["Ga", 0.6662, 0.6655, 0.055], ["Ga", 0.8326, 0.0002, 0.0565], ["Ga", 0.6675, 0.1666, 0.0558], ["Ga", 0.8333, 0.5002, 0.0559], ["Ga", 0.9995, 0.8329, 0.0572], ["Ga", 0.0013, 0.3341, 0.0558], ["N", 0.0, 0.5, 0.07], ["N", 0.1667, 0.8333, 0.07], ["N", 0.0, 0.0, 0.07], ["N", 0.1667, 0.3333, 0.07], ["N", 0.3333, 0.6667, 0.07], ["N", 0.3333, 0.1667, 0.07], ["N", 0.5, 0.5, 0.07], ["N", 0.6667, 0.8333, 0.07], ["N", 0.5, 0.0, 0.07], ["N", 0.6667, 0.3333, 0.07], ["N", 0.8333, 0.6667, 0.07], ["N", 0.8333, 0.1667, 0.07], ["Ga", 0.0, 0.5, 0.1123], ["Ga", 0.1667, 0.8333, 0.1123], ["Ga", 0.0, 0.0, 0.1123], ["Ga", 0.1667, 0.3333, 0.1123], ["Ga", 0.3333, 0.6667, 0.1123], ["Ga", 0.3333, 0.1667, 0.1123], ["Ga", 0.5, 0.5, 0.1123], ["Ga", 0.6667, 0.8333, 0.1123], ["Ga", 0.5, 0.0, 0.1123], ["Ga", 0.6667, 0.3333, 0.1123], ["Ga", 0.8333, 0.6667, 0.1123], ["Ga", 0.8333, 0.1667, 0.1123], ["N", 0.1667, 0.6667, 0.1262], ["N", 0.3333, 1.0, 0.1262], ["N", 0.1667, 0.1667, 0.1262], ["N", 0.3333, 0.5, 0.1262], ["N", 0.5, 0.8333, 0.1262], ["N", 0.5, 0.3333, 0.1262], ["N", 0.6667, 0.6667, 0.1262], ["N", 0.8333, 1.0, 0.1262], ["N", 0.6667, 0.1667, 0.1262], ["N", 0.8333, 0.5, 0.1262], ["N", 0.0, 0.8333, 0.1262], ["N", 1.0, 0.3333, 0.1262], ["Ga", 0.1667, 0.6667, 0.1685], ["Ga", 0.3333, 1.0, 0.1685], ["Ga", 0.1667, 0.1667, 0.1685], ["Ga", 0.3333, 0.5, 0.1685], ["Ga", 0.5, 0.8333, 0.1685], ["Ga", 0.5, 0.3333, 0.1685], ["Ga", 0.6667, 0.6667, 0.1685], ["Ga", 0.8333, 1.0, 0.1685], ["Ga", 0.6667, 0.1667, 0.1685], ["Ga", 0.8333, 0.5, 0.1685], ["Ga", 0.0, 0.8333, 0.1685], ["Ga", 1.0, 0.3333, 0.1685], ["N", 0.0, 0.5, 0.1824], ["N", 0.1667, 0.8333, 0.1824], ["N", 0.0, 0.0, 0.1824], ["N", 0.1667, 0.3333, 0.1824], ["N", 0.3333, 0.6667, 0.1824], ["N", 0.3333, 0.1667, 0.1824], ["N", 0.5, 0.5, 0.1824], ["N", 0.6667, 0.8333, 0.1824], ["N", 0.5, 0.0, 0.1824], ["N", 0.6667, 0.3333, 0.1824], ["N", 0.8333, 0.6667, 0.1824], ["N", 0.8333, 0.1667, 0.1824], ["Ga", 0.0, 0.5, 0.2247], ["Ga", 0.1667, 0.8333, 0.2247], ["Ga", 0.0, 0.0, 0.2247], ["Ga", 0.1667, 0.3333, 0.2247], ["Ga", 0.3333, 0.6667, 0.2247], ["Ga", 0.3333, 0.1667, 0.2247], ["Ga", 0.5, 0.5, 0.2247], ["Ga", 0.6667, 0.8333, 0.2247], ["Ga", 0.5, 0.0, 0.2247], ["Ga", 0.6667, 0.3333, 0.2247], ["Ga", 0.8333, 0.6667, 0.2247], ["Ga", 0.8333, 0.1667, 0.2247], ["N", 0.1667, 0.6667, 0.2385], ["N", 0.3333, 1.0, 0.2385], ["N", 0.1667, 0.1667, 0.2385], ["N", 0.3333, 0.5, 0.2385], ["N", 0.5, 0.8333, 0.2385], ["N", 0.5, 0.3333, 0.2385], ["N", 0.6667, 0.6667, 0.2385], ["N", 0.8333, 1.0, 0.2385], ["N", 0.6667, 0.1667, 0.2385], ["N", 0.8333, 0.5, 0.2385], ["N", 0.0, 0.8333, 0.2385], ["N", 1.0, 0.3333, 0.2385], ["H", 0.3333, 1.0, 0.2606], ["H", 0.1667, 0.1667, 0.2606], ["H", 0.3333, 0.5, 0.2606], ["H", 0.5, 0.8333, 0.2606], ["H", 0.6667, 0.6667, 0.2606], ["H", 0.6667, 0.1667, 0.2606], ["H", 0.8333, 0.5, 0.2606], ["H", 0.0, 0.8333, 0.2606], ["H", 1.0, 0.3333, 0.2606], ["O", 0.9277, 0.0509, 0.9157], ["Al", 0.3926, 0.4029, 0.7629], ["O", 0.1674, 0.4745, 0.8977], ["O", 0.2154, 0.284, 0.7606], ["O", 0.5549, 0.2129, 0.701], ["O", 0.4662, 0.2601, 0.9164], ["Al", 0.2855, 0.4131, 0.8899], ["Al", 0.0111, 0.1649, 0.9448], ["Al", 0.0643, 0.8193, 0.7166], ["O", 0.9811, 0.4921, 0.6435], ["Al", 0.5929, 0.0115, 0.8577], ["Al", 0.0005, 0.3813, 0.8806], ["Sc", 0.9966, 0.6879, 0.7731], ["O", 0.6509, 0.3475, 0.6484], ["O", 0.8765, 0.3274, 0.9073], ["Al", 0.997, 0.0512, 0.7161], ["Al", 0.8126, 0.6521, 0.8938], ["Al", 0.5651, 0.0479, 0.7883], ["O", 0.2848, 0.9743, 0.9102], ["Al", 0.7726, 0.9384, 0.7678], ["Al", 0.9426, 0.9284, 0.8195], ["Al", 0.8402, 0.0284, 0.6709], ["Al", 0.3441, 0.891, 0.7332], ["O", 0.9685, 0.3025, 0.7829], ["O", 0.8603, 0.3912, 0.6889], ["Sc", 0.3089, 0.7703, 0.8242], ["Al", 0.3266, 0.2768, 0.9406], ["O", 0.5255, 0.5582, 0.6424], ["O", 0.748, 0.5089, 0.9161], ["O", 0.7462, 0.2599, 0.7364], ["O", 0.3536, 0.6716, 0.9581], ["O", 0.6538, 0.2373, 0.7831], ["O", 0.1219, 0.6577, 0.8014], ["O", 0.3995, 0.9822, 0.8103], ["Sc", 0.565, 0.7486, 0.8839], ["O", 0.4676, 0.4744, 0.7973], ["O", 0.2822, 0.1024, 0.8587], ["Al", 0.7167, 0.2109, 0.7002], ["O", 0.1551, 0.8629, 0.6471], ["Al", 0.3893, 0.1298, 0.89], ["O", 0.7787, 0.8895, 0.8044], ["O", 0.9806, 0.8016, 0.8065], ["O", 0.4717, 0.8304, 0.8522], ["O", 0.1706, 0.8234, 0.7445], ["Al", 0.6064, 0.8354, 0.8222], ["Al", 0.2073, 0.7637, 0.6685], ["O", 0.5677, 0.6745, 0.8425], ["Sc", 0.0779, 0.465, 0.8128], ["Al", 0.4145, 0.1095, 0.8352], ["O", 0.9632, 0.5127, 0.7476], ["Sc", 0.9759, 0.6494, 0.8364], ["O", 0.9445, 0.0533, 0.753], ["Al", 0.8277, 0.4831, 0.6587], ["O", 0.2338, 0.255, 0.908], ["O", 0.8771, 0.7079, 0.9605], ["Sc", 0.842, 0.8567, 0.9379], ["O", 0.3092, 0.7214, 0.646], ["O", 0.6378, 0.9715, 0.7646], ["O", 0.4631, 0.9692, 0.9607], ["O", 0.995, 0.1759, 0.6932], ["O", 0.6763, 0.7726, 0.7498], ["Al", 0.8921, 0.0553, 0.8791], ["Al", 0.3838, 0.4803, 0.6674], ["O", 0.6988, 0.0499, 0.6887], ["O", 0.4712, 0.7614, 0.796], ["O", 0.3141, 0.1303, 0.9619], ["O", 0.4543, 0.8099, 0.9115], ["O", 0.4089, 0.3586, 0.6849], ["Al", 0.2933, 0.634, 0.9181], ["O", 0.1799, 0.2951, 0.9596], ["O", 0.6917, 0.3234, 0.9589], ["O", 0.7343, 0.7541, 0.9031], ["Al", 0.0026, 0.5195, 0.7119], ["Sc", 0.1526, 0.1771, 0.8491], ["O", 0.1451, 0.4946, 0.7041], ["Sc", 0.6178, 0.4025, 0.7978], ["O", 0.4547, 0.0437, 0.7514], ["Al", 0.0557, 0.2003, 0.7768], ["O", 0.8245, 0.6304, 0.8578], ["Al", 0.5033, 0.7392, 0.76], ["O", 0.0092, 0.0141, 0.6476], ["Al", 0.7644, 0.75, 0.7205], ["Al", 0.3218, 0.5927, 0.7181], ["O", 0.3362, 0.8766, 0.6938], ["Al", 0.4136, 0.525, 0.8285], ["Al", 0.8399, 0.3534, 0.7691], ["O", 0.0082, 0.2311, 0.8669], ["O", 0.0533, 0.6827, 0.6926], ["Al", 0.502, 0.8379, 0.9474], ["O", 0.5228, 0.0032, 0.6447], ["O", 0.2148, 0.3926, 0.6475], ["O", 0.4877, 0.4243, 0.9575], ["O", 0.6897, 0.6259, 0.6945], ["O", 0.065, 0.1125, 0.8086], ["O", 0.701, 0.8459, 0.6493], ["O", 0.4065, 0.5541, 0.746], ["Al", 0.8558, 0.3489, 0.9428], ["O", 0.5172, 0.3459, 0.7557], ["O", 0.8421, 0.9124, 0.7006], ["Al", 0.0205, 0.686, 0.9425], ["O", 0.7119, 0.9787, 0.876], ["O", 0.2716, 0.5565, 0.8241], ["O", 0.6627, 0.8525, 0.9594], ["O", 0.9796, 0.5156, 0.9594], ["O", 0.9892, 0.7645, 0.9094], ["O", 0.9665, 0.979, 0.8564], ["Al", 0.1571, 0.0152, 0.6624], ["Al", 0.6879, 0.6761, 0.6599], ["O", 0.5073, 0.28, 0.826], ["O", 0.5058, 0.0995, 0.8679], ["Sc", 0.0358, 0.3431, 0.6688], ["O", 0.8165, 0.6347, 0.6451], ["O", 0.9883, 0.4677, 0.8492], ["O", 0.9116, 0.7552, 0.7366], ["O", 0.115, 0.9878, 0.7009], ["O", 0.8885, 0.2167, 0.96], ["O", 0.1649, 0.6913, 0.9186], ["O", 0.9852, 0.0143, 0.9644], ["O", 0.4197, 0.6335, 0.6864], ["O", 0.8412, 0.4965, 0.794], ["O", 0.3862, 0.7581, 0.7363], ["Sc", 0.5072, 0.875, 0.673], ["Al", 0.1585, 0.8091, 0.8935], ["O", 0.1618, 0.8335, 0.963], ["Al", 0.5645, 0.2223, 0.7437], ["O", 0.6509, 0.0276, 0.8214], ["Al", 0.4849, 0.2664, 0.6725], ["Al", 0.6092, 0.3927, 0.9354], ["O", 0.3303, 0.1456, 0.6493], ["O", 0.881, 0.1758, 0.6454], ["Al", 0.3114, 0.9776, 0.948], ["O", 0.315, 0.3827, 0.8538], ["O", 0.4176, 0.5705, 0.9042], ["O", 0.1689, 0.7781, 0.8569]]}, "structure_after_r2scan": {"lattice_angstrom": [[9.567, 5.524, 0.0], [-9.567, 5.524, 0.0], [0.0, 0.0, 46.237]], "sites_fractional": [["Ga", 0.9983, 0.5008, 0.6047], ["Ga", 0.1649, 0.8384, 0.6066], ["Ga", 0.9968, 0.0042, 0.6077], ["Ga", 0.1739, 0.3424, 0.6076], ["Ga", 0.3274, 0.675, 0.6084], ["Ga", 0.3312, 0.1649, 0.6082], ["Ga", 0.5019, 0.5094, 0.604], ["Ga", 0.6689, 0.8381, 0.6075], ["Ga", 0.5007, 0.0013, 0.607], ["Ga", 0.6592, 0.3322, 0.6073], ["Ga", 0.8354, 0.6665, 0.6051], ["Ga", 0.8357, 0.1703, 0.6072], ["N", 0.162, 0.6712, 0.5924], ["N", 0.3335, 0.0021, 0.593], ["N", 0.1681, 0.1712, 0.5943], ["N", 0.3338, 0.5102, 0.5928], ["N", 0.5005, 0.833, 0.5934], ["N", 0.4945, 0.3346, 0.5937], ["N", 0.6723, 0.674, 0.5921], ["N", 0.8323, 0.0027, 0.5928], ["N", 0.6685, 0.1714, 0.5935], ["N", 0.8277, 0.4965, 0.5922], ["N", 0.9986, 0.8374, 0.593], ["N", 0.0045, 0.3359, 0.5929], ["Ga", 0.1667, 0.6677, 0.5505], ["Ga", 0.3335, 0.0003, 0.5509], ["Ga", 0.1671, 0.1675, 0.5514], ["Ga", 0.3324, 0.5016, 0.5508], ["Ga", 0.5001, 0.8327, 0.5512], ["Ga", 0.499, 0.3327, 0.5509], ["Ga", 0.6681, 0.6688, 0.5503], ["Ga", 0.8331, 0.0, 0.5509], ["Ga", 0.6673, 0.1674, 0.5511], ["Ga", 0.8322, 0.4991, 0.5503], ["Ga", 0.0001, 0.8342, 0.5508], ["Ga", 0.0008, 0.3331, 0.5508], ["N", 0.0, 0.5, 0.5368], ["N", 0.1667, 0.8333, 0.5368], ["N", 0.0, 0.0, 0.5368], ["N", 0.1667, 0.3333, 0.5368], ["N", 0.3333, 0.6667, 0.5368], ["N", 0.3333, 0.1667, 0.5368], ["N", 0.5, 0.5, 0.5368], ["N", 0.6667, 0.8333, 0.5368], ["N", 0.5, 0.0, 0.5368], ["N", 0.6667, 0.3333, 0.5368], ["N", 0.8333, 0.6667, 0.5368], ["N", 0.8333, 0.1667, 0.5368], ["Ga", 0.0, 0.5, 0.4945], ["Ga", 0.1667, 0.8333, 0.4945], ["Ga", 0.0, 0.0, 0.4945], ["Ga", 0.1667, 0.3333, 0.4945], ["Ga", 0.3333, 0.6667, 0.4945], ["Ga", 0.3333, 0.1667, 0.4945], ["Ga", 0.5, 0.5, 0.4945], ["Ga", 0.6667, 0.8333, 0.4945], ["Ga", 0.5, 0.0, 0.4945], ["Ga", 0.6667, 0.3333, 0.4945], ["Ga", 0.8333, 0.6667, 0.4945], ["Ga", 0.8333, 0.1667, 0.4945], ["N", 0.1667, 0.6667, 0.4806], ["N", 0.3333, 1.0, 0.4806], ["N", 0.1667, 0.1667, 0.4806], ["N", 0.3333, 0.5, 0.4806], ["N", 0.5, 0.8333, 0.4806], ["N", 0.5, 0.3333, 0.4806], ["N", 0.6667, 0.6667, 0.4806], ["N", 0.8333, 1.0, 0.4806], ["N", 0.6667, 0.1667, 0.4806], ["N", 0.8333, 0.5, 0.4806], ["N", 0.0, 0.8333, 0.4806], ["N", 1.0, 0.3333, 0.4806], ["Ga", 0.1667, 0.6667, 0.4383], ["Ga", 0.3333, 1.0, 0.4383], ["Ga", 0.1667, 0.1667, 0.4383], ["Ga", 0.3333, 0.5, 0.4383], ["Ga", 0.5, 0.8333, 0.4383], ["Ga", 0.5, 0.3333, 0.4383], ["Ga", 0.6667, 0.6667, 0.4383], ["Ga", 0.8333, 1.0, 0.4383], ["Ga", 0.6667, 0.1667, 0.4383], ["Ga", 0.8333, 0.5, 0.4383], ["Ga", 0.0, 0.8333, 0.4383], ["Ga", 1.0, 0.3333, 0.4383], ["N", 0.0, 0.5, 0.4245], ["N", 0.1667, 0.8333, 0.4245], ["N", 0.0, 0.0, 0.4245], ["N", 0.1667, 0.3333, 0.4245], ["N", 0.3333, 0.6667, 0.4245], ["N", 0.3333, 0.1667, 0.4245], ["N", 0.5, 0.5, 0.4245], ["N", 0.6667, 0.8333, 0.4245], ["N", 0.5, 0.0, 0.4245], ["N", 0.6667, 0.3333, 0.4245], ["N", 0.8333, 0.6667, 0.4245], ["N", 0.8333, 0.1667, 0.4245], ["Ga", 0.0, 0.5, 0.3821], ["Ga", 0.1667, 0.8333, 0.3821], ["Ga", 0.0, 0.0, 0.3821], ["Ga", 0.1667, 0.3333, 0.3821], ["Ga", 0.3333, 0.6667, 0.3821], ["Ga", 0.3333, 0.1667, 0.3821], ["Ga", 0.5, 0.5, 0.3821], ["Ga", 0.6667, 0.8333, 0.3821], ["Ga", 0.5, 0.0, 0.3821], ["Ga", 0.6667, 0.3333, 0.3821], ["Ga", 0.8333, 0.6667, 0.3821], ["Ga", 0.8333, 0.1667, 0.3821], ["N", 0.1667, 0.6667, 0.3683], ["N", 0.3333, 1.0, 0.3683], ["N", 0.1667, 0.1667, 0.3683], ["N", 0.3333, 0.5, 0.3683], ["N", 0.5, 0.8333, 0.3683], ["N", 0.5, 0.3333, 0.3683], ["N", 0.6667, 0.6667, 0.3683], ["N", 0.8333, 1.0, 0.3683], ["N", 0.6667, 0.1667, 0.3683], ["N", 0.8333, 0.5, 0.3683], ["N", 0.0, 0.8333, 0.3683], ["N", 1.0, 0.3333, 0.3683], ["H", 0.3333, 1.0, 0.3462], ["H", 0.1667, 0.1667, 0.3462], ["H", 0.3333, 0.5, 0.3462], ["H", 0.5, 0.8333, 0.3462], ["H", 0.6667, 0.6667, 0.3462], ["H", 0.6667, 0.1667, 0.3462], ["H", 0.8333, 0.5, 0.3462], ["H", 0.0, 0.8333, 0.3462], ["H", 1.0, 0.3333, 0.3462], ["Ga", 0.9979, 0.4994, 0.9993], ["Ga", 0.1626, 0.829, 0.003], ["Ga", 0.003, 0.9996, 0.0015], ["Ga", 0.1694, 0.329, 0.0006], ["Ga", 0.3299, 0.6589, 0.9986], ["Ga", 0.3303, 0.1601, 0.0022], ["Ga", 0.4992, 0.4888, 0.9969], ["Ga", 0.6658, 0.8331, 1.0], ["Ga", 0.498, 0.9965, 0.001], ["Ga", 0.6684, 0.3284, 0.9989], ["Ga", 0.8364, 0.6684, 0.9992], ["Ga", 0.8428, 0.168, 0.9981], ["N", 0.1659, 0.6615, 0.0137], ["N", 0.333, 0.9955, 0.0152], ["N", 0.168, 0.1642, 0.0159], ["N", 0.3379, 0.497, 0.0127], ["N", 0.4966, 0.8284, 0.0135], ["N", 0.5018, 0.3269, 0.0136], ["N", 0.6635, 0.6616, 0.0115], ["N", 0.8327, 0.9993, 0.0139], ["N", 0.6706, 0.1624, 0.0123], ["N", 0.8309, 0.4981, 0.0135], ["N", 0.9989, 0.8326, 0.0156], ["N", 0.0047, 0.3361, 0.0136], ["Ga", 0.1666, 0.6651, 0.056], ["Ga", 0.3335, 0.9997, 0.0569], ["Ga", 0.1666, 0.1664, 0.057], ["Ga", 0.3346, 0.4998, 0.0553], ["Ga", 0.4994, 0.8323, 0.0558], ["Ga", 0.5009, 0.3332, 0.0558], ["Ga", 0.6659, 0.6654, 0.055], ["Ga", 0.8331, 0.0005, 0.0559], ["Ga", 0.6679, 0.1665, 0.0554], ["Ga", 0.833, 0.5, 0.0557], ["Ga", 0.9993, 0.8334, 0.0569], ["Ga", 0.0007, 0.334, 0.0558], ["N", 0.0, 0.5, 0.07], ["N", 0.1667, 0.8333, 0.07], ["N", 0.0, 0.0, 0.07], ["N", 0.1667, 0.3333, 0.07], ["N", 0.3333, 0.6667, 0.07], ["N", 0.3333, 0.1667, 0.07], ["N", 0.5, 0.5, 0.07], ["N", 0.6667, 0.8333, 0.07], ["N", 0.5, 0.0, 0.07], ["N", 0.6667, 0.3333, 0.07], ["N", 0.8333, 0.6667, 0.07], ["N", 0.8333, 0.1667, 0.07], ["Ga", 0.0, 0.5, 0.1123], ["Ga", 0.1667, 0.8333, 0.1123], ["Ga", 0.0, 0.0, 0.1123], ["Ga", 0.1667, 0.3333, 0.1123], ["Ga", 0.3333, 0.6667, 0.1123], ["Ga", 0.3333, 0.1667, 0.1123], ["Ga", 0.5, 0.5, 0.1123], ["Ga", 0.6667, 0.8333, 0.1123], ["Ga", 0.5, 0.0, 0.1123], ["Ga", 0.6667, 0.3333, 0.1123], ["Ga", 0.8333, 0.6667, 0.1123], ["Ga", 0.8333, 0.1667, 0.1123], ["N", 0.1667, 0.6667, 0.1262], ["N", 0.3333, 1.0, 0.1262], ["N", 0.1667, 0.1667, 0.1262], ["N", 0.3333, 0.5, 0.1262], ["N", 0.5, 0.8333, 0.1262], ["N", 0.5, 0.3333, 0.1262], ["N", 0.6667, 0.6667, 0.1262], ["N", 0.8333, 1.0, 0.1262], ["N", 0.6667, 0.1667, 0.1262], ["N", 0.8333, 0.5, 0.1262], ["N", 0.0, 0.8333, 0.1262], ["N", 1.0, 0.3333, 0.1262], ["Ga", 0.1667, 0.6667, 0.1685], ["Ga", 0.3333, 1.0, 0.1685], ["Ga", 0.1667, 0.1667, 0.1685], ["Ga", 0.3333, 0.5, 0.1685], ["Ga", 0.5, 0.8333, 0.1685], ["Ga", 0.5, 0.3333, 0.1685], ["Ga", 0.6667, 0.6667, 0.1685], ["Ga", 0.8333, 1.0, 0.1685], ["Ga", 0.6667, 0.1667, 0.1685], ["Ga", 0.8333, 0.5, 0.1685], ["Ga", 0.0, 0.8333, 0.1685], ["Ga", 1.0, 0.3333, 0.1685], ["N", 0.0, 0.5, 0.1824], ["N", 0.1667, 0.8333, 0.1824], ["N", 0.0, 0.0, 0.1824], ["N", 0.1667, 0.3333, 0.1824], ["N", 0.3333, 0.6667, 0.1824], ["N", 0.3333, 0.1667, 0.1824], ["N", 0.5, 0.5, 0.1824], ["N", 0.6667, 0.8333, 0.1824], ["N", 0.5, 0.0, 0.1824], ["N", 0.6667, 0.3333, 0.1824], ["N", 0.8333, 0.6667, 0.1824], ["N", 0.8333, 0.1667, 0.1824], ["Ga", 0.0, 0.5, 0.2247], ["Ga", 0.1667, 0.8333, 0.2247], ["Ga", 0.0, 0.0, 0.2247], ["Ga", 0.1667, 0.3333, 0.2247], ["Ga", 0.3333, 0.6667, 0.2247], ["Ga", 0.3333, 0.1667, 0.2247], ["Ga", 0.5, 0.5, 0.2247], ["Ga", 0.6667, 0.8333, 0.2247], ["Ga", 0.5, 0.0, 0.2247], ["Ga", 0.6667, 0.3333, 0.2247], ["Ga", 0.8333, 0.6667, 0.2247], ["Ga", 0.8333, 0.1667, 0.2247], ["N", 0.1667, 0.6667, 0.2385], ["N", 0.3333, 1.0, 0.2385], ["N", 0.1667, 0.1667, 0.2385], ["N", 0.3333, 0.5, 0.2385], ["N", 0.5, 0.8333, 0.2385], ["N", 0.5, 0.3333, 0.2385], ["N", 0.6667, 0.6667, 0.2385], ["N", 0.8333, 1.0, 0.2385], ["N", 0.6667, 0.1667, 0.2385], ["N", 0.8333, 0.5, 0.2385], ["N", 0.0, 0.8333, 0.2385], ["N", 1.0, 0.3333, 0.2385], ["H", 0.3333, 1.0, 0.2606], ["H", 0.1667, 0.1667, 0.2606], ["H", 0.3333, 0.5, 0.2606], ["H", 0.5, 0.8333, 0.2606], ["H", 0.6667, 0.6667, 0.2606], ["H", 0.6667, 0.1667, 0.2606], ["H", 0.8333, 0.5, 0.2606], ["H", 0.0, 0.8333, 0.2606], ["H", 1.0, 0.3333, 0.2606], ["O", 0.9146, 0.0446, 0.9153], ["Al", 0.3766, 0.3912, 0.7632], ["O", 0.1487, 0.4663, 0.898], ["O", 0.1991, 0.2723, 0.7599], ["O", 0.5434, 0.2049, 0.701], ["O", 0.4489, 0.2614, 0.9151], ["Al", 0.2619, 0.3994, 0.8912], ["Al", 0.0296, 0.1704, 0.9411], ["Al", 0.0514, 0.8093, 0.7168], ["O", 0.9741, 0.4873, 0.644], ["Al", 0.5761, 0.9968, 0.8578], ["Al", 0.9829, 0.3719, 0.8802], ["Sc", 0.981, 0.6752, 0.7732], ["O", 0.6447, 0.3443, 0.6487], ["O", 0.8578, 0.3187, 0.9066], ["Al", 0.9847, 0.0413, 0.7163], ["Al", 0.8036, 0.6498, 0.8942], ["Al", 0.5473, 0.0344, 0.7885], ["O", 0.2766, 0.9694, 0.9106], ["Al", 0.7565, 0.9259, 0.768], ["Al", 0.9253, 0.9154, 0.8193], ["Al", 0.8292, 0.0213, 0.6712], ["Al", 0.3299, 0.8808, 0.7333], ["O", 0.9522, 0.29, 0.7829], ["O", 0.8503, 0.3825, 0.6891], ["Sc", 0.2924, 0.7544, 0.8246], ["Al", 0.3219, 0.2776, 0.9421], ["O", 0.5191, 0.5557, 0.6425], ["O", 0.7387, 0.5052, 0.9159], ["O", 0.7318, 0.2485, 0.7365], ["O", 0.3465, 0.6676, 0.9586], ["O", 0.6379, 0.2239, 0.7832], ["O", 0.106, 0.6449, 0.8018], ["O", 0.3828, 0.9695, 0.8107], ["Sc", 0.551, 0.7349, 0.8843], ["O", 0.4449, 0.4546, 0.7983], ["O", 0.2677, 0.0929, 0.8594], ["Al", 0.7051, 0.203, 0.7003], ["O", 0.1477, 0.8566, 0.6471], ["Al", 0.3796, 0.1225, 0.89], ["O", 0.7608, 0.8751, 0.8045], ["O", 0.9643, 0.7895, 0.8065], ["O", 0.4555, 0.8156, 0.8528], ["O", 0.1569, 0.8122, 0.7446], ["Al", 0.5879, 0.8193, 0.8224], ["Al", 0.1963, 0.7544, 0.6685], ["O", 0.5498, 0.6588, 0.843], ["Sc", 0.0589, 0.4516, 0.813], ["Al", 0.3985, 0.0968, 0.8355], ["O", 0.9492, 0.5012, 0.7477], ["Sc", 0.9615, 0.6408, 0.8369], ["O", 0.9271, 0.0417, 0.7528], ["Al", 0.8214, 0.479, 0.6594], ["O", 0.197, 0.2443, 0.9131], ["O", 0.872, 0.7072, 0.9607], ["Sc", 0.8362, 0.8589, 0.938], ["O", 0.3019, 0.7158, 0.6462], ["O", 0.6149, 0.95, 0.7653], ["O", 0.4569, 0.9649, 0.9606], ["O", 0.9842, 0.167, 0.6935], ["O", 0.6621, 0.7622, 0.7493], ["Al", 0.877, 0.046, 0.8788], ["Al", 0.3773, 0.4765, 0.6675], ["O", 0.6881, 0.0418, 0.6891], ["O", 0.4509, 0.7417, 0.7967], ["O", 0.3138, 0.1291, 0.9622], ["O", 0.4442, 0.8007, 0.9117], ["O", 0.4003, 0.3531, 0.6847], ["Al", 0.2815, 0.6267, 0.9184], ["O", 0.1859, 0.3001, 0.9621], ["O", 0.6847, 0.3169, 0.9584], ["O", 0.7239, 0.7497, 0.9039], ["Al", 0.9925, 0.5105, 0.7124], ["Sc", 0.1354, 0.1643, 0.848], ["O", 0.135, 0.486, 0.7044], ["Sc", 0.6008, 0.3882, 0.7981], ["O", 0.4401, 0.0331, 0.7515], ["Al", 0.0396, 0.1891, 0.7763], ["O", 0.8126, 0.6288, 0.8581], ["Al", 0.4906, 0.7336, 0.7604], ["O", 0.0052, 0.0103, 0.6475], ["Al", 0.752, 0.7405, 0.7205], ["Al", 0.3114, 0.5835, 0.7185], ["O", 0.3236, 0.8686, 0.6939], ["Al", 0.3945, 0.5088, 0.8296], ["Al", 0.8243, 0.3424, 0.7691], ["O", 0.9947, 0.2227, 0.8666], ["O", 0.042, 0.6731, 0.6927], ["Al", 0.4945, 0.8325, 0.9473], ["O", 0.5142, 0.9983, 0.6451], ["O", 0.2077, 0.3888, 0.6477], ["O", 0.4861, 0.4223, 0.9581], ["O", 0.6795, 0.6168, 0.6943], ["O", 0.0474, 0.0996, 0.8079], ["O", 0.6961, 0.8416, 0.6491], ["O", 0.394, 0.5448, 0.7467], ["Al", 0.851, 0.3423, 0.9425], ["O", 0.5013, 0.3339, 0.756], ["O", 0.8311, 0.9032, 0.7003], ["Al", 0.0127, 0.683, 0.9426], ["O", 0.6969, 0.9663, 0.8757], ["O", 0.2507, 0.5385, 0.8258], ["O", 0.6564, 0.8508, 0.9597], ["O", 0.972, 0.5117, 0.9592], ["O", 0.9813, 0.7613, 0.9094], ["O", 0.9518, 0.97, 0.856], ["Al", 0.1503, 0.0087, 0.6628], ["Al", 0.6822, 0.672, 0.66], ["O", 0.4944, 0.2678, 0.8271], ["O", 0.4917, 0.0875, 0.8681], ["Sc", 0.0273, 0.3355, 0.6692], ["O", 0.8107, 0.6306, 0.6452], ["O", 0.9691, 0.4573, 0.8492], ["O", 0.8985, 0.7452, 0.7366], ["O", 0.1038, 0.9788, 0.7012], ["O", 0.8965, 0.2192, 0.959], ["O", 0.1566, 0.6874, 0.9189], ["O", 0.9936, 0.0179, 0.9627], ["O", 0.4104, 0.6278, 0.6869], ["O", 0.8248, 0.4836, 0.7937], ["O", 0.3714, 0.7479, 0.7365], ["Sc", 0.4959, 0.8687, 0.6734], ["Al", 0.1493, 0.8036, 0.8936], ["O", 0.1561, 0.8297, 0.9632], ["Al", 0.5504, 0.2116, 0.7439], ["O", 0.6315, 0.011, 0.8213], ["Al", 0.4769, 0.2612, 0.6725], ["Al", 0.601, 0.3864, 0.9349], ["O", 0.3237, 0.1396, 0.6493], ["O", 0.8721, 0.1692, 0.6458], ["Al", 0.305, 0.9736, 0.9482], ["O", 0.2974, 0.3672, 0.8558], ["O", 0.3986, 0.5558, 0.905], ["O", 0.1555, 0.7681, 0.8572]]}, "definitions": "The barrier for holes is the channel's valence edge less the insulator's, and that for electrons is the insulator's conduction edge less the channel's. By our own rule, the glass's valence edge passes over one filled level for every 20 anions, which in oxides usually puts it 0.2 to 0.7 eV under the highest, and with nitrogen can put it further. Its conduction edge passes over up to as many empty levels that are spread over fewer than ten atoms.", "run_times": ["r²SCAN and HSE06 on the channel's crystal (4 atoms): 11 s on 16 vCPUs (Intel Xeon).", "melt, quench and vibrations of the glass with PET-MAD, 6 runs (125 atoms): 2,991 to 3,122 s each on 4 vCPUs (AMD EPYC).", "r²SCAN relaxation of the glass in the DFT code, 6 runs (125 atoms): 108 to 453 s each on 16 vCPUs (AMD EPYC, Intel Xeon).", "levels of the glass in the DFT code, once with HSE06 and twice with dielectric-dependent PBE0, 6 runs (125 atoms): 178 to 411 s each on 16 vCPUs (AMD EPYC, Intel Xeon).", "melt and quench of the insulator on the channel with PET-MAD, 10 runs (302 atoms): 1,037 to 1,952 s each on 16 vCPUs (AMD EPYC, Intel Xeon).", "r²SCAN relaxation of the stack in the DFT code, 10 runs (392 atoms): 285 to 1,495 s each on 16 vCPUs (AMD EPYC, Intel Xeon)."]}